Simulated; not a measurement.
{"formula": "Ca3GeN3", "space_group": "R-3", "property": "Seebeck coefficient against doping and temperature", "of": {"carriers": "holes"}, "method": {"name": "Boltzmann equation at a constant relaxation time, on HSE06's bands with spin–orbit coupling, as our own script fitted them to its levels and r²SCAN's", "program": "The DFT code and BoltzTraP2 26.3.1", "known_error": "In our tests on 16 doped crystals with gaps under 1 eV in r²SCAN, it missed 66 measured coefficients by 20 μV/K in the median, and nine in ten by under 70."}, "notes": ["BoltzTraP2 interpolated the bands from 232 k-points that symmetry leaves distinct, and misses further points near the edges by about 1 meV.", "Each mass is that of one parabolic band with as many holes and the same conductivity or Seebeck coefficient.", "The values without an axis are for grains of all orientations side by side.", "While one sign of carrier conducts, the coefficient depends on how the relaxation time changes with energy, and not on its length. The second set of values has scattering in proportion to the density of states, which in doped crystals missed measurements by more, nearly always falling short, and sometimes had the wrong sign.", "The highest power factor is sought among the dopings of 10¹⁷ to 10²¹ per cm³ that give the coefficient the carriers' own sign, and leave the Fermi level within 0.5 eV of the gap.", "Doping only moves the Fermi level in the static crystal's bands, which is crude at 10²¹ per cm³. Phonon drag and polarons are left out, and whether the crystal can be so doped or so heated isn't calculated."], "caution": "Some of these results are doubtful; see the notes after them.", "values": {"net_doping_per_cm3": [1e+18, 1e+19, 1e+20, 1e+21], "seebeck_coefficient_microvolt_per_K": {"300 K": [616, 419, 227, 77], "600 K": [704, 506, 309, 126], "900 K": [719, 544, 346, 152]}, "seebeck_coefficient_with_scattering_by_density_of_states_microvolt_per_K": {"300 K": [558, 361, 173, 45], "600 K": [651, 453, 258, 92], "900 K": [574, 506, 311, 131]}, "seebeck_coefficient_by_axis_microvolt_per_K": {"a": {"300 K": [624, 427, 235, 85], "600 K": [716, 518, 322, 139], "900 K": [707, 558, 360, 166]}, "c": {"300 K": [613, 415, 224, 73], "600 K": [698, 499, 303, 119], "900 K": [725, 536, 338, 143]}}, "conductivity_over_relaxation_time_1e18_per_ohm_m_s": {"300 K": [0.022, 0.22, 2.1, 18], "600 K": [0.018, 0.18, 1.8, 16], "900 K": [0.016, 0.16, 1.5, 14]}, "conductivity_over_relaxation_time_by_axis_1e18_per_ohm_m_s": {"a": {"300 K": [0.01, 0.1, 0.99, 9.0], "600 K": [0.0092, 0.092, 0.91, 8.4], "900 K": [0.0086, 0.083, 0.82, 7.7]}, "c": {"300 K": [0.045, 0.45, 4.4, 35], "600 K": [0.037, 0.37, 3.6, 30], "900 K": [0.031, 0.3, 3.0, 26]}}, "undoped_seebeck_coefficient_microvolt_per_K": {"900 K": -247}, "undoped_seebeck_coefficient_with_scattering_by_density_of_states_microvolt_per_K": {"900 K": -654}, "undoped_seebeck_coefficient_by_axis_microvolt_per_K": {"a": {"900 K": -487}, "c": {"900 K": 148}}, "undoped_conductivity_over_relaxation_time_1e18_per_ohm_m_s": {"900 K": 0.0039}, "undoped_conductivity_over_relaxation_time_by_axis_1e18_per_ohm_m_s": {"a": {"900 K": 0.0036}, "c": {"900 K": 0.0044}}, "undoped_carriers_of_each_sign_per_cm3": {"900 K": 8e+16}, "fermi_level_below_the_valence_band_top_eV": {"300 K": [-0.12, -0.06, 0.0, 0.12], "600 K": [-0.3, -0.18, -0.06, 0.1], "900 K": [-0.5, -0.33, -0.14, 0.07]}, "conductivity_mass_in_electron_masses": {"300 K": [1.3, 1.3, 1.3, 1.6], "600 K": [1.5, 1.5, 1.6, 1.8], "900 K": [1.8, 1.8, 1.8, 2.1]}, "seebeck_mass_in_electron_masses": {"300 K": [2.6, 2.6, 2.6, 2.7], "600 K": [2.5, 2.5, 2.5, 2.4], "900 K": [2.3, 2.3, 2.3, 2.1]}, "highest_power_factor_over_relaxation_time_1e10_W_per_m_K2_s": {"300 K": 13, "600 K": 27, "900 K": 33}, "doping_at_that_power_factor_per_cm3": {"300 K": 3e+20, "600 K": 6e+20, "900 K": 7e+20}, "seebeck_coefficient_at_that_power_factor_microvolt_per_K": {"300 K": 138, "600 K": 169, "900 K": 184}, "gap_of_these_bands_eV": 1.26}, "structure": {"cell": {"a": 9.176, "c": 9.289}, "sites": [["Ca", "18f", 0.047, 0.2783, 0.1755], ["Ge", "6c", 0, 0, 0.3695], ["N", "18f", 0.0426, 0.2143, 0.6951]], "relaxed_in": "r²SCAN", "starting_structure": "a calculated one from the Open Quantum Materials Database"}, "ground_state": {"method": "r²SCAN", "program": "dft", "energy_above_hull_meV_per_atom": 0, "magnetic_order": "none"}, "notes_on_the_results": {"notes": ["The bands are r²SCAN's, corrected by a fit to HSE06's own levels at 36 k-points. Near the edges the fit misses a point that is left out of it by about 1 meV, on average.", "The bands have a gap of 1.26 eV, against a gap of 0.79 eV in r²SCAN with spin–orbit coupling.", "Within 0.3 eV of their top, the valence bands have maxima at a point near k = (0, 0, 0.6) (2 valleys). Here k is in the reciprocal axes of the conventional cell. Valleys with a barrier of under 15 meV between them count as one.", "The undoped crystal's own electrons and holes change the coefficient by 10 μV/K or more up to 10¹⁸ per cm³ at 900 K, and the second set's often at heavier doping and lower temperature too. Those values hang on the gap, and on giving electrons and holes the same relaxation time.", "The undoped values hang on the gap, and the coefficient above all on the assumption that electrons and holes have the same relaxation time. At 900 K they hold only for a perfect crystal, since a real one's defects can outnumber so few carriers. At 300 and 600 K the gap is too wide for the sums to give them.", "The remaining notes are on the crystal's structure and ground state.", "At its size, the gap in r²SCAN is typically 20 to 40% too narrow, by our tests, and can be under half the real one."]}, "run_times": {"this_property": ["r²SCAN+SOC single point with band energies, 7 runs (14 atoms, 100 k-points): from 9 s (bands at 3 k-points) to 30 s (bands at 73 k-points) on 16 vCPUs (AMD EPYC), summing to 2.2 min.", "Gaussian-process model of a hybrid's correction to the bands, 3 runs: 1 s each on 4 vCPUs (Intel Xeon), summing to 3 s.", "HSE06+SOC single point with band energies, 2 runs (14 atoms, 3×3×3 k-mesh, light settings): 1.9 min (bands at 18 k-points) and 2.2 min (bands at 12 k-points) on 16 vCPUs (AMD EPYC).", "BoltzTraP2, band interpolation and Boltzmann transport (14 atoms, 3 bands, 232 irreducible k-points): 3 s on 4 vCPUs (Intel Xeon).", "BoltzTraP2, band interpolation and search for valleys (14 atoms, 3 bands, 232 irreducible k-points): 2 s on 4 vCPUs (Intel Xeon).", "Together these used 1.7 vCPU-hours."]}}